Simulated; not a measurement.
{"formula": "V6Mn5Ni", "space_group": "Immm", "property": "Bader charges", "method": {"name": "r²SCAN, with Bader's analysis of the density", "program": "our DFT code", "known_error": "In our tests on over 100 crystals, our DFT code's and VASP's mean charges of an element differed by 0.01 e in the median, and by about 0.3 e at most, in perchlorates, where our DFT code's match a calculation with all the electrons."}, "notes": ["Sites are numbered by element in the order of the structure's list, and are given only where an element's atoms differ by 0.05 e or more.", "A Bader charge is not an oxidation state: in a salt it's usually smaller, and in an alloy it also counts how the atoms share the space.", "Our own script averages the atoms' charges, and gives any maximum of the density on a bond between two like atoms of a non-metal or metalloid to those atoms.", "Electrons between the atoms, as in an electride, count as an atom's unless the density has a maximum there.", "The remaining notes are on the crystal's structure and ground state.", "r²SCAN can give a metal moments that are too large, or that the real one lacks, and can choose the wrong order.", "r²SCAN's large moments on V made several metals' volumes over 5% too large in our tests."], "values": {"mean_charges_e": {"V": 0.67, "Mn": -0.6, "Ni": -1.03}, "charges_of_unlike_sites_e": {"Mn1": -0.63, "Mn2": -0.57, "Mn3": -0.6}, "mean_basin_volumes_Å3": {"V": 11.3, "Mn": 14.7, "Ni": 15.0}}, "structure": {"cell": {"a": 4.185, "b": 5.935, "c": 12.575}, "sites": [["V", "4g", 0, 0.2498, 0], ["V", "8l", 0, 0.2493, 0.334], ["Mn", "2b", 0, 0.5, 0.5], ["Mn", "4i", 0, 0, 0.1673], ["Mn", "4j", 0.5, 0, 0.3359], ["Ni", "2c", 0.5, 0.5, 0]], "relaxed_in": "r²SCAN", "starting_structure": "a calculated one from the Alexandria database"}, "ground_state": {"method": "r²SCAN", "program": "our DFT code", "energy_above_hull_meV_per_atom": 46, "magnetic_order": "ferrimagnetic"}, "run_times": {"this_property": ["Our DFT code, r²SCAN single point with Bader charges (12 atoms, 560 k-points, spin-polarised): 53 s on 16 vCPUs (AMD EPYC)."]}}